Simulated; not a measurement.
{"material": "amorphous Zn₇₅Si₁₄Ga₁₁ oxide", "family": "amorphous oxide semiconductors", "design": {"base": "Zn", "second": "Ga", "second_percent": 11, "third": "Si", "third_percent": 14, "fourth": null, "fourth_percent": 0}, "nominal_atomic_percent": {"Ga": 5.01, "O": 54.44, "Si": 6.38, "Zn": 34.17}, "method": "One cell of this glass, which learned potentials quenched from the melt and DFT then relaxed. One cell's values scatter about the glass's. Springs kept the hot anions from pairing. So fast a quench leaves more disorder than a real glass has, and the composition may really crystallise or unmix. VASP then calculated the cells in r²SCAN+rVV10 at one k-point, without spin. A cell counts as relaxed if no force is over 0.15 eV/Å. A learned potential proposes how the ions follow a strain or a field, and directions in which it slides are pinned. That can leave one cell's modulus a fifth too high. The moduli are Voigt's averages, an upper bound. Neighbours are counted within 1.32 times the cation's usual distance to its three nearest anions, and their means are over the cations. The mean bond length averages each kind of bond's median. The formation energy is from the elements' crystals and molecules, whose runs had their own cutoff and k-meshes, with no correction. The electrons' responses are plain r²SCAN's. The spectrum is of independent electrons on a finer mesh, with the empty bands raised by HSE06's shift. Tauc's line is fitted where α is 30,000 to 200,000 per cm, and no gap is given where it ends well below the cells' lowest transitions. The index is at 633 nm, from ε∞ in a finite field, with that spectrum's dispersion.", "check_against_measurements": {"summary": "Against measurements on dense films and bulk glasses of oxides and oxynitrides, this method's mean error, and its root-mean-square error in a change, were: density 1% low and 5% (45 cases); Young's modulus 18% low and 21% (29 cases); index 1% high and 3% (34 cases); dielectric constant κ 3% low and 37% (76 cases); Tauc gap 13% low and 23% (31 cases, and 1 with no value). Over amorphous materials of all sorts, they were 1% high and 2% for 50 bond lengths, and 1% high and 13% for 53 coordination numbers. No formation energy or thermal conductivity was compared.", "properties": {"density": {"bar": "met", "least_change_taken_as_resolved": "12%"}, "Young's modulus": {"bar": "missed, with an error in a change of 21% (23% among films), against a bar of 11% and 64% for predicting no change", "least_change_taken_as_resolved": "26%"}, "refractive index": {"bar": "missed, with an error in a change of 4.1% among films, against a bar of 3.5% and 19% for predicting no change", "least_change_taken_as_resolved": "7%"}, "dielectric constant κ": {"bar": "missed, with an error in a change of 37% (45% among films), against a bar of 15% and 90% for predicting no change", "least_change_taken_as_resolved": "57%"}, "mean bond length": {"bar": "missed, with an error in a change of 2.7% among films, against a bar of 2% and 22% for predicting no change", "least_change_taken_as_resolved": "4%"}, "mean coordination number": {"bar": "missed, with an error in a change of 13% (15% among films), against a bar of 10% and 69% for predicting no change", "least_change_taken_as_resolved": "17%"}}}, "atoms_in_the_cell": {"Ga": 6, "O": 56, "Si": 6, "Zn": 35}, "density_g_per_cm3": 5.129, "youngs_modulus_gpa": 97.002, "mean_coordination": 4.191, "mean_bond_length_angstrom": 1.924, "formation_energy_ev_per_atom": -1.878, "bulk_modulus_gpa": 84.694, "shear_modulus_gpa": 37.049, "failures": [], "structure_from_the_learned_potential": {"cubic_cell_side_angstrom": 10.752, "positions_angstrom": {"Ga": [[2.665, 7.439, 3.416], [6.133, 3.388, 4.741], [2.474, 7.595, 9.956], [8.51, 2.901, 1.423], [5.193, 7.691, 1.195], [8.043, 8.196, 4.877]], "O": [[5.651, 5.868, 1.933], [6.33, 0.122, 3.771], [0.348, 6.643, 7.247], [7.775, 4.961, 8.071], [2.502, 3.227, 9.164], [1.37, 8.534, 2.549], [9.132, 3.437, 3.054], [4.546, 3.716, 0.55], [7.929, 1.094, 1.949], [8.966, 9.721, 4.579], [3.926, 8.354, 0.04], [8.405, 6.841, 3.645], [3.162, 0.617, 3.525], [0.056, 0.555, 2.694], [0.872, 9.938, 0.26], [8.777, 10.662, 9.741], [9.933, 2.475, 0.377], [5.368, 0.88, 1.274], [0.872, 7.351, 0.193], [8.096, 7.513, 6.593], [1.556, 3.297, 3.607], [9.918, 4.26, 5.865], [9.636, 8.799, 1.508], [0.339, 5.658, 3.645], [2.289, 8.83, 8.577], [4.718, 10.055, 5.825], [7.574, 10.557, 7.337], [9.006, 1.966, 8.014], [2.056, 4.547, 6.463], [1.0, 1.174, 9.046], [6.734, 1.605, 9.13], [10.413, 1.598, 5.405], [6.051, 2.652, 3.091], [7.061, 3.703, 0.652], [3.779, 0.858, 9.399], [6.945, 2.303, 6.022], [8.88, 5.776, 0.608], [4.939, 6.256, 6.775], [5.344, 8.602, 8.299], [10.549, 9.431, 7.449], [7.041, 4.96, 4.883], [10.687, 4.55, 9.135], [6.176, 7.982, 4.727], [8.359, 7.836, 9.303], [2.543, 7.228, 5.278], [6.891, 8.374, 1.223], [2.891, 5.61, 3.158], [2.225, 1.732, 0.573], [1.455, 9.822, 5.378], [5.026, 3.729, 8.279], [2.614, 1.873, 6.217], [2.907, 5.883, 9.462], [5.875, 5.826, 10.232], [4.216, 8.198, 2.769], [1.323, 4.658, 1.276], [4.366, 3.708, 5.101]], "Si": [[8.03, 0.766, 8.606], [6.392, 1.175, 2.532], [0.483, 8.635, 1.149], [5.816, 4.733, 0.721], [2.403, 1.695, 9.68], [1.503, 4.786, 2.894]], "Zn": [[0.965, 2.96, 5.951], [1.588, 5.087, 8.26], [10.647, 5.385, 0.19], [6.828, 3.23, 7.983], [1.482, 10.312, 3.516], [8.44, 7.18, 1.769], [6.416, 0.377, 5.843], [7.18, 8.739, 8.017], [10.32, 10.456, 5.839], [6.359, 6.33, 3.666], [5.311, 2.058, 10.324], [3.003, 0.073, 5.858], [0.335, 1.023, 0.827], [4.742, 5.631, 8.638], [0.582, 10.03, 9.058], [6.875, 5.921, 6.598], [3.207, 2.412, 4.295], [8.887, 2.55, 6.092], [9.643, 7.812, 7.858], [8.113, 9.203, 10.731], [4.919, 8.184, 6.455], [3.528, 1.027, 1.727], [9.061, 10.401, 2.785], [3.615, 5.48, 5.523], [1.516, 8.367, 6.751], [2.796, 4.311, 0.062], [4.123, 9.703, 9.189], [10.338, 2.627, 9.262], [7.811, 6.007, 9.781], [9.128, 5.049, 4.113], [9.639, 5.095, 7.58], [5.05, 9.464, 3.901], [10.55, 2.267, 3.535], [3.654, 3.078, 7.239], [0.812, 5.884, 5.514]]}}, "structure_relaxed_by_dft": {"cubic_cell_side_angstrom": 10.688, "positions_angstrom": {"Ga": [[2.721, 7.454, 3.459], [6.099, 3.332, 4.678], [2.468, 7.591, 9.873], [8.45, 2.942, 1.389], [5.189, 7.658, 1.13], [7.952, 8.187, 4.881]], "O": [[5.615, 5.838, 1.971], [6.307, 0.15, 3.701], [0.362, 6.622, 7.192], [7.685, 4.904, 8.086], [2.476, 3.242, 9.035], [1.377, 8.465, 2.566], [9.04, 3.41, 3.062], [4.468, 3.71, 0.612], [7.902, 1.106, 1.871], [8.848, 9.733, 4.577], [3.907, 8.377, 0.019], [8.337, 6.845, 3.642], [3.213, 0.556, 3.421], [0.059, 0.565, 2.68], [0.913, 9.899, 0.278], [8.905, 10.576, 9.656], [9.909, 2.536, 0.378], [5.354, 0.882, 1.175], [0.859, 7.316, 0.182], [8.051, 7.414, 6.563], [1.587, 3.259, 3.596], [9.784, 4.283, 5.849], [9.595, 8.767, 1.51], [0.33, 5.631, 3.629], [2.25, 8.822, 8.499], [4.699, 10.045, 5.806], [7.568, 10.408, 7.301], [8.954, 1.954, 7.929], [1.995, 4.527, 6.373], [0.96, 1.186, 8.922], [6.753, 1.476, 9.121], [10.385, 1.613, 5.377], [6.02, 2.669, 2.996], [6.993, 3.697, 0.566], [3.746, 0.874, 9.245], [6.908, 2.266, 5.984], [8.827, 5.676, 0.685], [4.906, 6.056, 6.739], [5.213, 8.451, 8.156], [10.456, 9.371, 7.396], [6.98, 4.921, 4.83], [10.63, 4.567, 9.092], [6.084, 7.975, 4.733], [8.284, 7.763, 9.267], [2.848, 7.386, 5.337], [6.882, 8.357, 1.193], [2.904, 5.586, 3.324], [2.204, 1.756, 0.501], [1.421, 9.77, 5.341], [5.057, 3.572, 8.424], [2.63, 1.82, 6.252], [2.898, 5.869, 9.395], [5.783, 5.862, 10.235], [4.236, 8.174, 2.715], [1.379, 4.7, 1.314], [4.347, 3.575, 5.157]], "Si": [[8.05, 0.698, 8.542], [6.357, 1.18, 2.441], [0.506, 8.594, 1.16], [5.741, 4.714, 0.758], [2.369, 1.703, 9.542], [1.533, 4.765, 2.931]], "Zn": [[1.002, 2.872, 6.013], [1.594, 5.085, 8.184], [10.609, 5.377, 0.22], [6.86, 3.125, 7.964], [1.5, 10.277, 3.493], [8.396, 7.152, 1.766], [6.415, 0.332, 5.804], [7.05, 8.593, 7.959], [10.241, 10.405, 5.807], [6.266, 6.347, 3.685], [5.263, 2.135, 10.147], [2.958, 10.685, 5.984], [0.33, 1.043, 0.817], [4.733, 5.55, 8.602], [0.484, 9.99, 9.026], [6.829, 5.841, 6.57], [3.201, 2.285, 4.299], [8.828, 2.54, 5.991], [9.571, 7.766, 7.832], [8.121, 9.178, 10.662], [4.698, 8.034, 6.315], [3.518, 1.003, 1.61], [8.988, 10.365, 2.769], [3.564, 5.395, 5.438], [1.503, 8.296, 6.695], [2.757, 4.294, 0.03], [4.103, 9.666, 9.055], [10.263, 2.648, 9.189], [7.75, 5.939, 9.795], [8.982, 5.039, 4.064], [9.527, 5.082, 7.588], [4.938, 9.514, 3.867], [10.51, 2.284, 3.502], [3.764, 3.015, 7.2], [0.611, 5.717, 5.51]]}}, "run_times": ["melt and quench on the learned potential PET-MAD-S 1.6 (with VASP's single points, to correct its pressure), 6 runs (99 to 103 atoms): 2,592 to 4,427 s each on 16 vCPUs (AMD EPYC, Intel Xeon).", "r²SCAN+rVV10 relaxation in VASP, 6 runs (99 to 103 atoms): 764 to 1,670 s each on 16 vCPUs (AMD EPYC).", "r²SCAN response to a field in VASP, 4 runs (99 to 103 atoms): 1,421 to 4,575 s each on 16 vCPUs (AMD EPYC, Intel Xeon).", "r²SCAN+rVV10 force constants in VASP, 4 runs (99 to 103 atoms): 1,376 to 1,865 s each on 16 vCPUs (AMD EPYC).", "r²SCAN+rVV10 elastic constants in VASP, 6 runs (99 to 103 atoms): 1,973 to 2,874 s each on 16 vCPUs (AMD EPYC, Intel Xeon).", "HSE06 levels in VASP, 4 runs (99 to 103 atoms): 262 to 398 s each on 16 vCPUs (AMD EPYC, Intel Xeon).", "r²SCAN optical spectrum in VASP, 4 runs (99 to 103 atoms): 1,942 to 2,595 s each on 16 vCPUs (AMD EPYC).", "r²SCAN response to a field in VASP (again, by damped steps, as the Born charges had missed their sum rule) (99 atoms): 3,047 s on 16 vCPUs (AMD EPYC)."]}